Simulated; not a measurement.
{"material": "amorphous SiO₂/largely crystalline HfO₂ with an oxide layer of 75% Ti and 25% Nb", "family": "dipole layers between amorphous silica and largely crystalline hafnia", "design": {"dopant": "Ti", "codopant": "Nb", "share": 25}, "added_cations_1e14_per_cm2": {"Nb": 1.81, "Ti": 5.44}, "method": "Learned potentials made this structure. NEP89 quenched the two films, and PET-MAD relaxed them, and then, with every mass set to 25 u, melted the middle of the stack at 5000 K, held it at 3200 K for 4.5 ps, cooled it to 1400 K in 9 ps and then to 100 K, and relaxed it. r²SCAN at 500 eV (PAW, Γ point, dipole correction) then relaxed it for up to 12 steps, towards 0.12 eV/Å. Atoms tagged 0 stayed where the potentials put them, and those tagged 2 moved as one body. The undoped stacks' and crystalline oxides' values were calculated beforehand in the DFT code, with the same PAW files. A threshold shift is the vacuum step of a blank, which is the same stack with a layer of HfO₂, less this stack's.", "check_against_measurements": "This method missed its check: for six elements, differences between mean shifts were 0.32 V off, where 0.25 was allowed and predicting no change gives 0.44. That supports a large change's direction, and not its size. The other quantities are unchecked. No measured shift was compared for Nb. Measured with Ti alone, in other stacks: about +0.25 V for 1 nm of its oxide (Maeng et al., Applied Physics Letters 96, 082905, 2010).", "limits": "There is no silicon channel, gate metal or fixed charge, and the layer was put at the interface by hand. The potentials have no explicit long-range electrostatics. PET-MAD's energies favour large dipoles more than r²SCAN's do, so it probably exaggerates differences between layers. The slab's free faces can set its gap. The melt's height is fixed by an assumed volume for each oxide, which the added thickness mostly repeats.", "note": "This is one small glass. Its step scatters from glass to glass by 0.6 to 1.2 V, depending on the layer, so only the mean of many is a prediction. A state's shares are as the DFT code divides it among the atoms, and another division would give other shares.", "zero_of_the_shifts": "The blank only adds HfO₂ to HfO₂, which should shift nothing, yet its vacuum step lies 0.26 ± 0.05 V from that of the stack with no layer, for an unknown cause. So the zero of these shifts is unsure by about that much, and those from the blank were mostly more negative than the measured ones. This layer's mean shift is negative from the blank and positive from the stack with no layer, so the calculation doesn't show which way it moves a threshold.", "threshold_shift_of_all_cells_V": {"mean": -0.107, "standard_error": 0.066, "cells": 125, "mean_from_the_stack_with_no_layer": 0.155}, "r2SCAN": {"vacuum_step_hafnia_less_silica_eV": -1.928, "slab_gap_eV": 3.115, "highest_filled_state_shares": {"Si": 0.02, "O": 0.96, "Hf": 0.0, "Ti": 0.01, "Nb": 0.0}, "lowest_empty_state_shares": {"Si": 0.0, "O": 0.3, "Hf": 0.06, "Ti": 0.1, "Nb": 0.54}, "threshold_shift_V": 0.149, "largest_force_left_eV_per_angstrom": 0.115, "dopants": {"Nb": {"effective_coordination_number": 5.63, "oxygen_bond_angstrom": 1.975, "share_of_its_oxygens_on_Si": 0.0, "share_of_its_oxygens_on_Hf": 0.75}, "Ti": {"effective_coordination_number": 4.1, "oxygen_bond_angstrom": 1.841, "share_of_its_oxygens_on_Si": 0.45, "share_of_its_oxygens_on_Hf": 0.32}}, "Si_O_Si_bridges": 42, "oxygens_on_one_Si": 12, "O_O_bonds": 0}, "structure_from_the_learned_potentials": {"cell_angstrom": [10.5, 10.5, 29.0], "elements": "Si O O Si O O O O O O O O O O Si O O O O Si O Si O Si O O O Si O O Si O Si Si O O O O O Si O O Si Si Si Si Si O O O O O O Si Si O O O Si Si Si Si O O O O O O Si Si O O O O O Hf O O Hf Hf O O O Hf Hf O Hf O Hf O O Hf O O O O O O O O O O Hf Hf O Hf O Hf Hf Hf O O Hf O O O O O O O O Hf O O O O O O Hf O O Hf O Hf Hf O Hf O Hf Hf Hf O O O O O Ti Ti O O Ti O O Nb O O O Nb O O Ti O O O O O Ti Ti O", "tags": "0110000011001011011111110101001001100110111010111110011011000011000001101222211212122212221112222212212111211111211122111211212112221111222121221111111111111111111111111", "positions_angstrom": [[5.218, 5.362, 7.947], [0.669, 5.685, 11.9], [8.782, 3.558, 9.305], [4.324, 3.213, 6.058], [1.137, 1.319, 5.874], [6.629, 0.207, 6.077], [0.399, 10.289, 8.028], [4.559, 6.758, 7.388], [5.387, 4.566, 11.875], [2.927, 3.188, 10.201], [2.836, 3.386, 5.416], [2.194, 7.564, 6.604], [0.591, 8.003, 10.065], [7.838, 1.337, 8.194], [1.564, 3.14, 9.302], [9.346, 6.084, 10.058], [4.456, 1.588, 6.187], [9.102, 9.507, 9.661], [4.351, 6.964, 11.505], [8.805, 0.322, 15.816], [5.434, 5.563, 9.504], [4.263, 9.967, 9.386], [3.358, 0.651, 9.976], [5.969, 3.068, 11.713], [0.028, 6.51, 5.456], [9.039, 9.634, 14.707], [10.154, 7.907, 7.609], [10.343, 6.894, 11.088], [5.563, 3.87, 5.182], [4.366, 4.037, 7.481], [0.63, 1.618, 11.523], [4.326, 9.26, 6.236], [7.028, 4.199, 5.884], [9.688, 4.865, 9.06], [9.551, 7.613, 12.308], [3.38, 8.829, 8.6], [7.637, 2.713, 6.092], [5.012, 9.325, 10.673], [4.714, 2.045, 11.888], [1.472, 2.885, 6.153], [1.578, 4.163, 13.927], [7.877, 9.556, 11.969], [4.666, 8.478, 12.042], [0.607, 7.782, 6.286], [0.359, 4.407, 12.871], [0.201, 0.11, 6.407], [8.918, 10.334, 11.053], [6.966, 6.646, 11.42], [10.333, 0.239, 11.801], [10.264, 0.301, 16.661], [2.046, 7.673, 18.152], [1.792, 2.91, 7.744], [9.182, 0.542, 6.096], [5.534, 5.946, 11.067], [7.86, 2.26, 9.533], [9.522, 5.233, 7.505], [6.474, 2.831, 10.172], [0.7, 1.904, 9.919], [10.381, 8.952, 8.841], [7.81, 1.194, 6.592], [5.103, 0.162, 6.629], [3.623, 8.076, 7.175], [0.742, 4.519, 9.386], [8.385, 1.313, 10.707], [5.194, 0.178, 8.236], [0.514, 9.245, 5.572], [6.644, 5.122, 7.179], [0.252, 3.848, 5.68], [9.777, 5.136, 5.918], [3.346, 1.847, 11.065], [0.024, 2.992, 12.133], [8.309, 4.967, 5.196], [0.336, 10.006, 20.089], [5.394, 8.621, 21.993], [5.395, 5.902, 21.809], [1.897, 7.156, 23.39], [1.896, 5.903, 21.809], [1.714, 4.792, 18.122], [8.825, 6.204, 19.761], [5.392, 1.901, 23.382], [3.532, 10.07, 20.172], [3.642, 0.608, 23.747], [3.63, 2.135, 19.891], [7.143, 9.739, 22.279], [0.144, 4.494, 22.296], [1.891, 3.376, 22.0], [3.634, 8.923, 18.507], [7.14, 3.048, 23.816], [8.891, 1.901, 23.384], [8.894, 3.379, 22.003], [2.288, 0.42, 14.985], [1.482, 1.342, 16.48], [7.168, 2.103, 19.853], [7.143, 8.303, 23.812], [1.887, 0.652, 21.795], [8.898, 5.907, 21.815], [8.89, 0.654, 21.796], [1.896, 8.623, 21.992], [7.012, 10.113, 20.09], [0.141, 3.048, 23.818], [5.392, 0.65, 21.794], [5.194, 7.746, 17.938], [3.644, 4.491, 22.289], [1.848, 0.92, 19.803], [0.183, 4.808, 20.204], [5.421, 6.224, 19.445], [3.645, 8.304, 23.811], [1.915, 6.21, 19.62], [7.312, 3.605, 18.379], [0.057, 3.531, 18.545], [7.18, 7.369, 19.591], [7.521, 0.017, 16.729], [5.394, 7.155, 23.391], [5.354, 6.39, 15.329], [1.967, 10.299, 17.967], [4.127, 5.421, 17.847], [7.14, 0.606, 23.751], [3.647, 5.86, 23.763], [5.212, 10.324, 18.2], [3.721, 7.332, 19.939], [10.24, 7.887, 16.458], [3.645, 9.739, 22.275], [7.098, 4.766, 20.11], [7.639, 7.636, 16.9], [7.145, 5.86, 23.769], [7.554, 4.248, 15.662], [8.895, 8.626, 22.001], [10.491, 7.289, 19.472], [8.868, 0.826, 19.672], [5.394, 3.375, 21.997], [0.152, 5.86, 23.772], [1.89, 1.901, 23.383], [1.88, 2.322, 18.291], [5.416, 1.108, 19.733], [6.961, 9.106, 18.141], [8.925, 9.546, 18.619], [0.146, 9.741, 22.277], [0.139, 0.606, 23.752], [8.897, 7.158, 23.397], [0.277, 8.866, 18.126], [7.143, 4.493, 22.294], [3.505, 8.549, 16.071], [3.642, 3.049, 23.812], [0.149, 8.304, 23.811], [3.585, 4.714, 20.089], [8.131, 6.978, 14.402], [2.625, 9.202, 14.509], [9.844, 8.045, 14.724], [3.447, 9.102, 12.895], [0.461, 3.171, 16.361], [1.846, 4.3, 15.714], [9.024, 4.885, 18.245], [2.145, 1.494, 12.098], [3.522, 3.577, 18.427], [0.077, 2.038, 19.98], [5.9, 8.377, 13.083], [5.325, 2.893, 18.226], [7.084, 6.171, 15.953], [3.104, 3.154, 16.337], [8.899, 2.304, 18.128], [8.244, 3.308, 14.257], [2.492, 6.018, 15.7], [8.734, 1.724, 14.995], [1.088, 8.363, 14.226], [6.533, 5.403, 17.706], [7.075, 2.924, 12.898], [3.926, 6.742, 16.428], [7.602, 7.85, 12.626], [9.496, 4.552, 13.761]]}, "structure_after_r2SCAN": {"cell_angstrom": [10.5, 10.5, 29.0], "elements": "Si O O Si O O O O O O O O O O Si O O O O Si O Si O Si O O O Si O O Si O Si Si O O O O O Si O O Si Si Si Si Si O O O O O O Si Si O O O Si Si Si Si O O O O O O Si Si O O O O O Hf O O Hf Hf O O O Hf Hf O Hf O Hf O O Hf O O O O O O O O O O Hf Hf O Hf O Hf Hf Hf O O Hf O O O O O O O O Hf O O O O O O Hf O O Hf O Hf Hf O Hf O Hf Hf Hf O O O O O Ti Ti O O Ti O O Nb O O O Nb O O Ti O O O O O Ti Ti O", "tags": "0110000011001011011111110101001001100110111010111110011011000011000001101222211212122212221112222212212111211111211122111211212112221111222121221111111111111111111111111", "positions_angstrom": [[5.218, 5.362, 7.947], [0.593, 5.741, 11.815], [8.646, 3.624, 9.327], [4.324, 3.213, 6.058], [1.137, 1.319, 5.874], [6.629, 0.207, 6.077], [0.399, 10.289, 8.028], [4.559, 6.758, 7.388], [5.091, 4.562, 11.81], [2.832, 3.165, 10.199], [2.836, 3.386, 5.416], [2.194, 7.564, 6.604], [0.579, 8.041, 10.068], [7.838, 1.337, 8.194], [1.485, 3.132, 9.283], [9.274, 6.15, 10.01], [4.456, 1.588, 6.187], [9.067, 9.514, 9.599], [4.228, 7.037, 11.477], [8.548, 0.456, 15.454], [5.371, 5.579, 9.5], [4.246, 9.981, 9.357], [3.289, 0.617, 9.957], [5.778, 3.108, 11.618], [0.028, 6.51, 5.456], [8.815, 9.774, 14.356], [10.154, 7.907, 7.609], [10.276, 6.949, 11.037], [5.563, 3.87, 5.182], [4.366, 4.037, 7.481], [0.502, 1.626, 11.46], [4.326, 9.26, 6.236], [7.028, 4.199, 5.884], [9.61, 4.884, 9.059], [9.483, 7.676, 12.261], [3.38, 8.829, 8.6], [7.637, 2.713, 6.092], [5.049, 9.346, 10.606], [4.605, 2.01, 11.866], [1.472, 2.885, 6.153], [1.44, 4.248, 13.775], [7.724, 9.55, 11.78], [4.595, 8.559, 11.963], [0.607, 7.782, 6.286], [0.211, 4.456, 12.735], [0.201, 0.11, 6.407], [8.813, 10.363, 10.959], [6.821, 6.574, 11.438], [10.207, 0.249, 11.75], [9.979, 0.469, 16.341], [1.703, 8.028, 17.831], [1.792, 2.91, 7.744], [9.182, 0.542, 6.096], [5.359, 5.957, 11.056], [7.753, 2.297, 9.506], [9.522, 5.233, 7.505], [6.33, 2.845, 10.099], [0.597, 1.893, 9.858], [10.381, 8.952, 8.841], [7.81, 1.194, 6.592], [5.103, 0.162, 6.629], [3.623, 8.076, 7.175], [0.648, 4.498, 9.406], [8.273, 1.354, 10.686], [5.194, 0.178, 8.236], [0.514, 9.245, 5.572], [6.644, 5.122, 7.179], [0.252, 3.848, 5.68], [9.777, 5.136, 5.918], [3.238, 1.812, 11.038], [-0.098, 3.018, 12.05], [8.309, 4.967, 5.196], [-0.01, 10.36, 19.742], [5.038, 9.006, 21.644], [5.039, 6.287, 21.459], [1.541, 7.541, 23.041], [1.54, 6.288, 21.459], [1.378, 5.13, 17.747], [8.474, 6.536, 19.403], [5.036, 2.286, 23.033], [3.203, 10.434, 19.822], [3.286, 0.993, 23.397], [3.299, 2.492, 19.586], [6.787, 10.123, 21.93], [-0.212, 4.878, 21.947], [1.535, 3.761, 21.651], [3.317, 9.243, 18.173], [6.785, 3.433, 23.467], [8.535, 2.286, 23.035], [8.538, 3.764, 21.654], [2.09, 0.777, 14.745], [1.147, 1.634, 16.174], [6.839, 2.438, 19.487], [6.787, 8.687, 23.463], [1.531, 1.037, 21.446], [8.542, 6.292, 21.465], [8.535, 1.039, 21.446], [1.54, 9.008, 21.643], [6.668, 10.467, 19.744], [-0.214, 3.432, 23.468], [5.036, 1.035, 21.445], [4.888, 8.062, 17.627], [3.288, 4.876, 21.94], [1.511, 1.252, 19.464], [-0.158, 5.164, 19.844], [5.097, 6.561, 19.143], [3.29, 8.689, 23.462], [1.564, 6.559, 19.26], [6.982, 3.906, 18.006], [-0.287, 3.861, 18.202], [6.838, 7.716, 19.298], [7.218, 0.189, 16.302], [5.039, 7.539, 23.042], [5.158, 6.622, 15.063], [1.655, 10.637, 17.636], [3.791, 5.763, 17.544], [6.785, 0.991, 23.402], [3.291, 6.244, 23.414], [4.895, 10.646, 17.854], [3.378, 7.678, 19.604], [9.994, 8.081, 16.152], [3.289, 10.124, 21.926], [6.767, 5.101, 19.779], [7.377, 7.865, 16.67], [6.789, 6.244, 23.42], [7.296, 4.395, 15.556], [8.539, 9.01, 21.652], [10.135, 7.626, 19.119], [8.538, 1.164, 19.322], [5.038, 3.76, 21.648], [-0.204, 6.245, 23.423], [1.535, 2.286, 23.034], [1.544, 2.661, 17.987], [5.084, 1.441, 19.378], [6.637, 9.408, 17.807], [8.585, 9.867, 18.294], [-0.21, 10.126, 21.928], [-0.217, 0.991, 23.403], [8.541, 7.543, 23.048], [-0.055, 9.196, 17.767], [6.788, 4.878, 21.945], [3.265, 8.869, 15.799], [3.286, 3.433, 23.463], [-0.207, 8.689, 23.461], [3.203, 5.062, 19.761], [7.997, 7.09, 14.233], [2.465, 9.566, 14.249], [9.729, 8.233, 14.397], [3.378, 9.302, 12.703], [0.154, 3.472, 16.07], [1.603, 4.618, 15.524], [8.683, 5.214, 17.886], [2.011, 1.472, 12.042], [3.2, 3.884, 18.13], [-0.267, 2.384, 19.642], [5.797, 8.448, 13.037], [4.986, 3.202, 17.884], [6.871, 6.387, 15.731], [2.85, 3.469, 16.106], [8.582, 2.6, 17.764], [8.049, 3.498, 14.122], [2.255, 6.343, 15.349], [8.589, 1.884, 14.691], [0.958, 8.69, 13.97], [6.179, 5.713, 17.45], [6.924, 3.081, 12.769], [3.694, 7.036, 16.096], [7.455, 7.889, 12.503], [9.333, 4.686, 13.582]]}, "run_times": ["melt and quench of 2 cells with the learned potential PET-MAD, 64 runs (169 atoms): 2,472 to 5,498 s each on 4 vCPUs (AMD EPYC, Intel Xeon).", "r²SCAN relaxation, 127 runs (169 atoms): 113 to 826 s each on 16 vCPUs (AMD EPYC, Intel Xeon).", "HSE06 single point, 4 runs (169 atoms): 507 to 950 s each on 16 vCPUs (AMD EPYC, Intel Xeon)."]}